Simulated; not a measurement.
{"formula": "Y2GaP", "space_group": "Cmcm", "property": "plasma frequency and Fermi velocity", "method": {"name": "r²SCAN", "program": "The DFT code and BoltzTraP2 26.3.1", "known_error": "In our tests on 28 metals, its plasma frequencies missed the measured ones by 13% in the median and were mostly too high, most of all in the magnets Fe and FeSn, at 1.7 and 2.6 times the measured."}, "notes": ["BoltzTraP2 interpolated the bands from 1267 irreducible k-points. The sums over the Fermi surface are at 300 K, without spin–orbit coupling. The plasma frequency is Drude's, unscreened. All electrons are taken to have one mean free path λ, which isn't calculated. Correlations that make electrons heavier are left out."], "values": {"plasma_frequency_eV": 2.93, "rms_fermi_velocity_1e5_m_per_s": 4.28, "resistivity_times_mean_free_path_1e-16_ohm_m2": 26.9, "lowest_plasma_frequency_eV": 1.12, "highest_plasma_frequency_eV": 3.58, "resistivity_times_mean_free_path_along_best_axis_1e-16_ohm_m2": 18.4, "resistivity_times_mean_free_path_along_worst_axis_1e-16_ohm_m2": 163}, "structure": {"cell": {"a": 4.127, "b": 22.621, "c": 4.041}, "sites": [["Y", "4c", 0, 0.0677, 0.25], ["Y", "4c", 0, 0.3117, 0.25], ["Ga", "4c", 0, 0.4647, 0.25], ["P", "4c", 0, 0.1885, 0.25]], "relaxed_in": "r²SCAN", "starting_structure": "a calculated one from the Alexandria database"}, "ground_state": {"method": "r²SCAN", "program": "dft", "energy_above_hull_meV_per_atom": 12, "magnetic_order": "none"}, "notes_on_the_results": {"notes": ["The plasma frequency is 3.58 eV along a, 3.42 along c and 1.12 along b, with a root mean square of 2.93. On their own k-mesh, these sums have 0.42 states per eV and atom at the Fermi level.", "The resistivity times λ is 18.4 × 10⁻¹⁶ Ω m² along a, 19.6 along c and 163 along b, with a harmonic mean of 26.9."]}, "run_times": {"this_property": ["r²SCAN single point with band energies (8 atoms, 240 k-points, bands at 90 k-points): 18 s on 4 vCPUs (AMD EPYC).", "r²SCAN single point with band energies, 6 runs (8 atoms, 240 k-points): from 10 s (bands at 320 k-points) to 24 s (bands at 1,267 k-points) on 16 vCPUs (AMD EPYC), summing to 83 s.", "BoltzTraP2, band interpolation and Boltzmann transport, 4 runs (8 atoms): from 2 s (4 bands, 90 irreducible k-points) to 9 s (5 bands, 1,267 irreducible k-points) on 4 vCPUs (Intel Xeon), summing to 19 s.", "Together these used 25 vCPU-minutes."]}}